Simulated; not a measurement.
{"formula": "TaSbS4", "space_group": "P2/m", "property": "relaxed structure and formation energy", "method": {"name": "r²SCAN+rVV10", "program": "dft", "known_error": "On layered crystals in our tests, it missed measured formation enthalpies by 0.08 eV per atom and volumes by 1.9% on average. Its competing phases and elements may have used any of our builds. Put on one zero, their energies agreed within 0.13 meV per atom in nine of ten, but about one magnetic run in fifty ended in another state."}, "notes": ["The values with spin–orbit coupling rest on a further run, with no atom moved. All the others leave it out.", "The hull is built from a list of measured and predicted phases of these elements, in the same method. Most of those were relaxed by a learned potential and then loosely by DFT, which in a few left the potential's cell as it was.", "In our tests the cohesive energies of 22 transition metals missed by 0.4 eV per atom on average, and a compound carries its elements' errors in proportion.", "The states at the Fermi level are averaged over about 0.1 eV.", "A label such as S1 counts that element's sites, in the structure's order.", "The formation energy is relative to bcc Ta, rhombohedral Sb and orthorhombic S₈.", "Our list of phases has no other structure of this formula, so none was compared."], "values": {"formation_energy_eV_per_atom": -0.726, "energy_above_hull_meV_per_atom": 31, "cohesive_energy_eV_per_atom": 4.63, "band_gap_eV": 0.0, "states_at_fermi_level_per_eV_per_atom": 0.15, "unenhanced_sommerfeld_coefficient_mJ_per_K2_per_mol_of_atoms": 0.36, "density_g_per_cm3": 5.18, "volume_Å3_per_atom": 23.04, "magnetic_order": "none", "formation_energy_with_spin_orbit_eV_per_atom": -0.719, "band_gap_with_spin_orbit_eV": 0.0, "states_at_fermi_level_with_spin_orbit_per_eV_per_atom": 0.15, "dimensions_of_bonding": 2, "is_polar": false, "nearest_neighbours_Å": {"Ta–S": 2.43, "Sb–S": 2.64}, "neighbours": {"Ta": "6 S (2 at 2.43 and 4 at 2.49 Å) [TaS₆ octahedron]", "Sb": "6 S (4 at 2.64 and 2 at 2.65 Å) [SbS₆ octahedron, angles 82 to 98°]", "S1": "1 Ta at 2.43 Å and 2 Sb at 2.64 Å", "S2": "2 Ta at 2.49 Å and 1 Sb at 2.65 Å"}, "shortest_distances_of_other_pairs_Å": {"Ta–Ta": 3.59, "Sb–Sb": 3.59, "Ta–Sb": 3.73}, "lowest_mixture_of_other_formulas": [{"formula": "Sb2S3", "space_group": "Pnma", "share_of_atoms": 0.417, "formation_energy_eV_per_atom": -0.319, "structure_is_from": "the Materials Project"}, {"formula": "TaS3", "space_group": "P2_1/m", "share_of_atoms": 0.333, "formation_energy_eV_per_atom": -0.964, "structure_is_from": "the Materials Project"}, {"formula": "TaS2", "space_group": "P6_3/mmc", "share_of_atoms": 0.25, "formation_energy_eV_per_atom": -1.209, "structure_is_from": "the Materials Project"}], "energy_above_that_mixture_meV_per_atom": 31}, "structure": {"cell": {"a": 6.544, "b": 3.587, "c": 6.29, "beta": 110.56}, "sites": [["Ta", "1a", 0, 0, 0], ["Sb", "1e", 0.5, 0.5, 0], ["S", "2m", 0.218, 0, 0.7566], ["S", "2n", 0.2354, 0.5, 0.2375]], "relaxed_in": "r²SCAN+rVV10", "before_relaxation": {"source": "a calculated one from the Alexandria database", "space_group": "P2/m", "cell": {"a": 6.576, "b": 3.621, "c": 7.016, "beta": 106.93}, "sites": [["Ta", "1a", 0, 0, 0], ["Sb", "1e", 0.5, 0.5, 0], ["S", "2m", 0.2329, 0, 0.7846], ["S", "2n", 0.2193, 0.5, 0.2093]]}}, "notes_on_the_results": {"notes": ["DFT reaches this structure both by itself and after a learned potential has taken the relaxation's first steps. No distortion of lower symmetry was looked for, except any that an order of spins or orbitals brings, so the crystal may be unstable against one.", "Through its 6 S, Ta shares edges with 2 Ta and 4 Sb. Through its 6 S, Sb shares edges with 4 Ta and 2 Sb.", "The strongest bonds, judged by their lengths, form layers, and the shortest contact between those is S–S at 3.48 Å.", "No lower state came from starting with parallel spins.", "It has no gap, as the valence and conduction bands overlap, by at least 0.52 eV.", "With spin–orbit coupling it has no gap, as the valence and conduction bands overlap by at least 0.47 eV. Without it there is none, as they overlap by at least 0.52 eV. The two overlaps come from different k-points, so a change in them needn't all be the coupling's."]}, "run_times": {"relaxation_and_ground_state": ["The learned potential PET-MAD, first guess at the structure, which DFT may not use (6 atoms): 20 s on 4 vCPUs (AMD EPYC).", "r²SCAN+rVV10 single point, 3 runs (6 atoms): from 7 s (240 k-points, light settings) to 13 s (60 k-points, spin-polarised) on 4 vCPUs (AMD EPYC), summing to 32 s.", "r²SCAN+rVV10 single point, 2 runs (6 atoms, 240 k-points, spin-polarised, light settings): 6 s each on 16 vCPUs (AMD EPYC).", "r²SCAN+rVV10 relaxation, 4 runs (6 atoms): from 10 s (100 k-points, spin-polarised, 7 steps) to 15 s (616 k-points, 6 steps) on 16 vCPUs (AMD EPYC), summing to 47 s.", "r²SCAN+rVV10 relaxation (6 atoms, 96 k-points, 5 steps): 10 s on 4 vCPUs (AMD EPYC).", "r²SCAN+rVV10 single point with band energies, 2 runs (6 atoms, 336 k-points): 11 s (bands at 446 k-points) and 27 s (bands at 1,458 k-points) on 16 vCPUs (AMD EPYC).", "r²SCAN+rVV10 single point with band energies (6 atoms, 336 k-points, bands at 13 k-points): 10 s on 4 vCPUs (AMD EPYC).", "r²SCAN+rVV10 single point with density of states (6 atoms, 128 k-points, 1,024-point k-mesh for the density of states): 6 s on 16 vCPUs (AMD EPYC).", "r²SCAN+rVV10+SOC single point with density of states (6 atoms, 128 k-points, 1,024-point k-mesh for the density of states): 19 s on 16 vCPUs (AMD EPYC).", "r²SCAN+rVV10+SOC single point with band energies (6 atoms, 128 k-points, bands at 14 k-points): 7 s on 16 vCPUs (AMD EPYC).", "Together these used 39 vCPU-minutes."]}}